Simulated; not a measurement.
{"formula": "Ti6CrSb2", "space_group": "P-62m", "property": "magnetic ground state among collinear orders", "method": {"name": "r²SCAN", "program": "dft", "known_error": "On metals of V to Ni other than oxides and halides in our tests, it told rightly whether a magnet has a net moment or is an antiferromagnet in 82 of 96, made strong magnets' net moments 14% too large on average, and gave moments to 13 of 22 that have no magnetic order. Its competing phases and elements may have used any of our builds. Put on one zero, their energies agreed within 0.13 meV per atom in nine of ten, but about one magnetic run in fifty ended in another state."}, "notes": ["The moments are spins alone, and a site's is that within a sphere whose radius is about 0.4 of its atom's shortest bond.", "A label such as Ti1 counts that element's sites, in the structure's order.", "The values with spin–orbit coupling rest on a further run, with no atom moved and the spins started along c. All the others leave it out.", "r²SCAN puts the magnetic metals Cr, Fe and Co too low in energy beside many of their compounds, so one that has been made can seem unstable, most of all where that element is among its competing phases.", "Plain r²SCAN's moments in the antiferromagnetic metals that we tested were about right where the measured ones are large, but 1 to 2 μB too high where those are about 2 μB or less. Plain r²SCAN also gives moments, small or large, to many metals that have no magnetic order."], "caution": "Some of these results are doubtful; see the notes after them.", "values": {"magnetic_order": "antiferromagnetic", "kind_of_order_is_decided_in_this_method": true, "net_moment_μB_per_formula_unit": 0.0, "site_moments_μB": {"Ti1": [0.17, -0.17, 0.06, -0.06], "Ti2": [0.03, -0.03], "Cr": [1.79, -1.79]}, "with_spin_orbit": {"sizes_of_spin_moments_μB": {"Ti": {"from": 0.02, "to": 0.18}, "Cr": 1.81}}, "without_it_on_the_same_k_points": {"sizes_of_spin_moments_μB": {"Ti": {"from": 0.02, "to": 0.18}, "Cr": 1.81}}, "list_of_orders": [{"order": "the ground state's order (spins opposed in all of the Cr–Ti1 pairs at 2.84 Å, none of the Ti1–Ti1 pairs at 3.49 Å and none of the Cr–Cr pairs at 3.49 Å)", "energy_meV_per_magnetic_atom": -13.7}, {"order": "spins opposed in all of the Cr–Ti1 pairs at 2.84 Å, half of the Ti1–Ti1 pairs at 3.49 Å and half of the Cr–Cr pairs at 3.49 Å", "energy_meV_per_magnetic_atom": -2.3}, {"order": "parallel spins (no moment on Ti)", "energy_meV_per_magnetic_atom": 0}]}, "structure": {"cell": {"a": 7.295, "c": 3.479}, "sites": [["Ti", "3f", 0.3878, 0, 0], ["Ti", "3g", 0.7589, 0, 0.5], ["Cr", "1a", 0, 0, 0], ["Sb", "2d", "1/3", "2/3", 0.5]], "relaxed_in": "r²SCAN", "starting_structure": "a calculated one from the Alexandria database"}, "ground_state": {"method": "r²SCAN", "program": "dft", "energy_above_hull_meV_per_atom": 80}, "notes_on_the_results": {"notes": ["By their coarse meshes of k-points, the list's energies can be several meV off.", "The crystal's relaxation began in space group Amm2 with 9 atoms in the primitive cell, and ended within 0.03 Å of the higher symmetry of space group P-62m.", "Spins are parallel out to 6.96 Å, and opposed in 2/3 of the Cr–Cr pairs at 7.30 Å and in 2/3 at 8.08 Å. The spins form alternating (100) layers, 6.3 Å apart.", "This is the lowest state found from 11 collinear starts. The list's distances and energies, per Cr, are from rougher runs with fewer k-points, on the structure relaxed from parallel spins. With the two compared states relaxed and with the full k-points, this state lies 15.7 meV per Cr below parallel spins. The list leaves out further states, from +16.8 up."]}}